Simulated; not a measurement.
{"material": "amorphous W₅₀N₃₀Si₂₀", "nominal_atomic_percent": {"N": 30, "Si": 20, "W": 50}, "how_its_cells_were_made": "The learned potential PET-MAD-S 1.6 cooled 6 melts of about 100 atoms (starting temperature 3500 to 3900 K) at 76 to 87 K/ps, with its pressure corrected to DFT's, to 45% of their starting temperature, and then to 300 K in a few ps. VASP, in r²SCAN at one k-point, without spin, then relaxed each glass's atoms and volume at 0 K. Springs keep nitrogen atoms from pairing while a cell is hot, so a real melt might lose that nitrogen as gas. So fast a quench leaves more disorder than a real glass has, and the composition may really crystallise or unmix. A quench can leave far fewer Si–N bonds than a sputtered film has.", "cells": 6, "density": {"method": "The volume that VASP's r²SCAN gave after the learned potential's quench.", "known_error": "Against 31 measured amorphous metals it was 3% high on average, and its root-mean-square error in a change was 9%.", "g_per_cm3": 12.6}, "resistivity": {"method": "Calculated by the Kubo–Greenwood formula, in r²SCAN without spin, by our plane-wave PAW DFT code, at 500 eV on a shifted 3×3×3 mesh. The formula's delta function is broadened to a half-width of 0.1 eV at 1/e of its height. The cells' conductivities are averaged over the axes and then over the cells. The structure is VASP's relaxed one, with no thermal motion, so the temperature enters only by the Fermi function. Spin–orbit coupling, localisation beyond the cell, and a real sample's impurities, voids and surfaces are left out.", "known_error": "It narrowly missed our bar on 93 measured amorphous metals with under 40% of Mn, Fe and Co. It was about 10% low on average, and the root-mean-square error of the logarithm was 26% (32% among films), against 53% for one constant. By a split made afterwards, the 71 that are based on transition metals give 21% against 28%, with 83% of clearly different pairs in the right order, where our bar is 85%. All ten that measure over 300 µΩ cm came out at 0.4 to 0.7 of that. Only one of the 93 held nitrogen, and none was a boride or phosphide of an early transition metal.", "numerical_tests": "In tests on other cells, a 4×4×4 mesh moved seven resistivities by −2 to +7%. In PBEsol, 200 atoms moved three glasses' by about 1%, and raised a better conductor's by 19%. Our own sum on VASP's matrix elements agreed within 3% in three cells, in r²SCAN and PBEsol.", "cautions": ["Some of these results are doubtful; see the notes after them."], "at_300_k_microohm_cm": 291.0, "its_standard_error_over_the_cells": 8.0, "by_cell_microohm_cm": {"1": 296.0, "2": 270.0, "3": 284.0, "4": 287.0, "5": 283.0, "6": 330.0}, "at_other_broadenings_microohm_cm": {"0.05 eV": 328.0, "0.2 eV": 273.0, "0.4 eV": 248.0}, "notes_on_the_results": {"cautions": ["In cells 1, 3, 4, 5 and 6, the program found no broadening at which the conductivity is level at 300 K.", "The ten checked alloys that were calculated at over 200 µΩ cm came out at 0.5 to 1.4 of their measured values, and mostly too low."]}}, "thermal_conductivity": {"method": "The electrons' part is from the same Kubo–Greenwood sums, in r²SCAN without spin, by our plane-wave PAW DFT code. The vibrations' part is by the harmonic theory of Allen and Feldman, in r²SCAN without spin, by our plane-wave PAW DFT code. That relaxed the atoms of cells 1 and 2 again, and found the force constants by perturbation theory, at 500 eV and Γ with the levels smeared by 0.2 eV. They were interpolated to 4×4×4 wavevectors, and the theory's delta function was given a standard deviation of 0.69 to 0.7 meV. The structure is frozen at every temperature. Anharmonicity and the long free paths of sound waves are left out.", "known_error": "It failed our check on 17 totals from laboratories, with a root-mean-square error of the logarithm of 44%, against 42% for a guess from one resistivity for all. Without one paper's three Fe–Sn films, whose values are indirect, those are 27 and 39%. By a split made afterwards, the seven non-magnetic ones, all bulk glasses of Zr or Pd, give 9 and 15%, but are too few to judge by. The electrons' part has the resistivity's error. In five non-magnetic glasses the vibrations' part was 0.4 to 0.8 of what the measured total leaves after the Wiedemann–Franz law. Only room temperature was compared.", "total_at_300_k_w_per_m_k": 2.98, "electrons_part_at_300_k_w_per_m_k": 2.54, "their_lorenz_number_v2_per_k2": 2.46e-08, "vibrations_part_at_300_k_w_per_m_k": 0.44, "total_by_temperature_w_per_m_k": {"100 K": 1.18, "150 K": 1.65, "200 K": 2.09, "250 K": 2.54, "300 K": 2.98, "400 K": 3.89, "500 K": 4.8, "600 K": 5.73}}, "thermopower": {"method": "The same Kubo–Greenwood sums, in r²SCAN without spin, by our plane-wave PAW DFT code.", "known_error": "It isn't converged in the mesh or the broadening, and halving or doubling that flipped its sign in about a third of 270 alloys. In three papers' nine glasses, eight of them based on Ca or Ga, its sign was right, and its root-mean-square error was 4 µV/K, against 6 for guessing zero. It didn't follow their changes with composition.", "at_300_k_microvolt_per_k": 2.0, "its_standard_error_over_the_cells": 3.0, "at_other_broadenings_microvolt_per_k": {"0.05 eV": 3.3, "0.2 eV": -0.7}}, "density_of_states": {"method": "Our sums over the same levels, in r²SCAN without spin, by our plane-wave PAW DFT code, each broadened by exp(−x²/s²) with s = 0.15 eV, and counting both spins.", "known_error": "It wasn't checked against measurements. A measured Sommerfeld coefficient is larger than the bare one, by the electrons' coupling to vibrations and spins.", "at_the_fermi_level_per_ev_and_atom": 0.37, "bare_sommerfeld_coefficient_mj_per_k2_and_mole_of_atoms": 0.88, "by_depth_below_the_fermi_level_per_ev_and_atom": {"0.5 eV": 0.43, "1 eV": 0.49, "1.5 eV": 0.53, "2 eV": 0.58, "2.5 eV": 0.61, "3 eV": 0.61, "3.5 eV": 0.59, "4 eV": 0.55, "4.5 eV": 0.55, "5 eV": 0.54, "5.5 eV": 0.52, "6 eV": 0.51, "6.5 eV": 0.51, "7 eV": 0.5, "7.5 eV": 0.45, "8 eV": 0.36}}, "thermodynamics": {"method": "Our harmonic sums over the modes of cells 1 and 2, in r²SCAN without spin, by our plane-wave PAW DFT code, at constant volume and with no part for electrons or spins.", "known_error": "They weren't checked against measurements. They leave out anharmonicity, expansion, the glass transition and the configurational entropy.", "heat_capacity_j_per_g_k": {"100 K": 0.105, "150 K": 0.141, "200 K": 0.167, "250 K": 0.185, "300 K": 0.198, "400 K": 0.215, "500 K": 0.224, "600 K": 0.23}, "vibrational_entropy_at_300_k_j_per_k_and_mole_of_atoms": 24.8, "zero_point_energy_mev_per_atom": 57.3}, "run_times": ["r²SCAN ground state and Kubo–Greenwood sums in our DFT code, 6 runs (100 atoms): 139 to 171 s each on 16 vCPUs (AMD EPYC).", "r²SCAN relaxation, perturbation theory and Allen–Feldman sums in our DFT code, 2 runs (100 atoms): 405 to 514 s each on 16 vCPUs (AMD EPYC)."]}